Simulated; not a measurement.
{"formula": "PbAuO2", "space_group": "P-1", "property": "band gap", "method": {"name": "HSE06, without phonons or spin–orbit coupling, but for the values that name the coupling", "program": "dft", "known_error": "In our tests on 150 semiconductors to which it gave 1 to 4 eV, HSE06 missed the measured gap by 0.3 eV on average, and was up to about 1 eV too narrow in ionic ones."}, "notes": ["HSE06's band edges were sought on its k-mesh, at points where the ground state's bands lie at or near their edges, and where its own levels pointed to a narrower gap. So a place that symmetry doesn't fix is usually taken from those bands, and is only rough.", "The change that spin–orbit coupling makes to the gap is from HSE06 made self-consistent with it.", "Coordinates of k are in the reciprocal axes of the conventional cell."], "caution": "The crystal's structure or ground state is in some doubt; see the notes after the results.", "structure": {"cell": {"a": 3.655, "b": 5.569, "c": 6.856, "alpha": 88.29, "beta": 83.51, "gamma": 89.28}, "sites": [["Pb", "2i", 0.3083, 0.4983, 0.2597], ["Au", "1a", 0, 0, 0], ["Au", "1b", 0, 0, 0.5], ["O", "2i", 0.1261, 0.8268, 0.747], ["O", "2i", 0.2182, 0.3136, 0.5632]], "relaxed_in": "r²SCAN", "starting_structure": "a calculated one from the Materials Project"}, "values": {"band_gap_eV": 1.28, "gap_type": "indirect", "valence_top_at": "zone-boundary point k = (0.5, 0, 0)", "conduction_bottom_at": "zone-boundary point k = (0.5, 0.5, 0.5)", "least_direct_gap_eV": 1.91, "least_direct_gap_at": "near k = (−0.41, 0.35, 0.3)", "band_gap_with_spin_orbit_eV": 1.26, "least_direct_gap_with_spin_orbit_eV": 1.85}, "ground_state": {"method": "r²SCAN", "program": "dft", "energy_above_hull_meV_per_atom": 51, "band_gap_eV": 0.57, "band_gap_with_spin_orbit_eV": 0.56, "magnetic_order": "none"}, "notes_on_the_results": {"notes": ["The remaining notes are on the crystal's structure and ground state.", "Learned potentials relaxed some other structures of this formula and put them higher, and DFT didn't calculate them, so one may still be lower."]}, "run_times": {"this_property": ["HSE06 single point with band energies, 2 runs (8 atoms): 6 s (30 k-points, bands at 4 k-points) and 23 s (108 k-points, bands at 6 k-points) on 16 vCPUs.", "HSE06+SOC single point with band energies (8 atoms, 30 k-points, bands at 4 k-points): 71 s on 16 vCPUs (Intel Xeon).", "Together these used 27 vCPU-minutes."]}}